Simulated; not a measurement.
{"formula": "Y4SnPSe2", "space_group": "P2/m", "property": "relaxed structure and formation energy", "method": {"name": "r²SCAN+rVV10", "program": "dft"}, "notes": ["A learned potential took the relaxation's first steps, and DFT finished it. No distortion of lower symmetry was looked for, except any that an order of spins or orbitals brings, so the crystal may be unstable against one.", "The values with spin–orbit coupling rest on a further run, with no atom moved. All the others leave it out.", "The hull is built from a list of measured and predicted phases of these elements, in the same method. Most of those were relaxed by a learned potential and then loosely by DFT, which in a few left the potential's cell as it was.", "In our tests the cohesive energies of 22 transition metals missed by 0.4 eV per atom on average, and a compound carries its elements' errors in proportion.", "The states at the Fermi level are averaged over about 0.1 eV.", "A label such as Y1 counts that element's sites, in the structure's order.", "Our list of phases has no other structure of this formula, so none was compared."], "values": {"formation_energy_eV_per_atom": -1.744, "energy_above_hull_meV_per_atom": 44, "cohesive_energy_eV_per_atom": 5.47, "band_gap_eV": 0.0, "states_at_fermi_level_per_eV_per_atom": 0.25, "unenhanced_sommerfeld_coefficient_mJ_per_K2_per_mol_of_atoms": 0.59, "density_g_per_cm3": 5.48, "volume_Å3_per_atom": 25.12, "magnetic_order": "none", "formation_energy_with_spin_orbit_eV_per_atom": -1.745, "band_gap_with_spin_orbit_eV": 0.0, "states_at_fermi_level_with_spin_orbit_per_eV_per_atom": 0.26, "dimensions_of_bonding": 3, "is_polar": false, "nearest_neighbours_Å": {"Y–P": 2.85, "Y–Se": 2.91, "Y–Sn": 2.94}, "neighbours": {"Y1": "2 P at 2.85 Å, 3 Se (1 at 2.93 and 2 at 3.01 Å) and 1 Sn at 2.94 Å", "Y2": "1 P at 2.86 Å, 3 Se (2 at 2.91 and 1 at 3.01 Å) and 2 Sn at 2.95 Å [YPSe₃, with angles of 89, 90, 92 and 179°]", "Sn": "6 Y (2 at 2.94 and 4 at 2.95 Å) [octahedron, angles 87 to 93°]", "P": "6 Y (4 at 2.85 and 2 at 2.86 Å)", "Se1": "6 Y at 3.01 Å", "Se2": "6 Y (4 at 2.91 and 2 at 2.93 Å)"}, "shortest_distances_of_other_pairs_Å": {"Y–Y": 3.93}, "lowest_mixture_of_other_formulas": [{"formula": "Y2PSe", "space_group": "R-3m", "share_of_atoms": 0.5, "formation_energy_eV_per_atom": -2.07, "structure_is_by_analogy": true}, {"formula": "Y3SnSe2", "space_group": "C2/c", "share_of_atoms": 0.333, "formation_energy_eV_per_atom": -1.709, "structure_is_from": "Alexandria"}, {"formula": "Y5Sn3Se", "space_group": "P6_3/mcm", "share_of_atoms": 0.125, "formation_energy_eV_per_atom": -1.234, "structure_is_by_analogy": true}, {"formula": "YSn2", "space_group": "Cmcm", "share_of_atoms": 0.042, "formation_energy_eV_per_atom": -0.69, "structure_is_from": "the Materials Project"}], "energy_above_that_mixture_meV_per_atom": 44}, "structure": {"cell": {"a": 7.177, "b": 4.128, "c": 7.193, "beta": 109.4}, "sites": [["Y", "2m", 0.2372, 0, 0.7362], ["Y", "2n", 0.2467, 0.5, 0.2593], ["Sn", "1a", 0, 0, 0], ["P", "1f", 0, 0.5, 0.5], ["Se", "1e", 0.5, 0.5, 0], ["Se", "1g", 0.5, 0, 0.5]], "relaxed_in": "r²SCAN+rVV10", "before_relaxation": {"source": "a calculated one from the Alexandria database", "space_group": "P2/m", "cell": {"a": 7.212, "b": 4.148, "c": 7.232, "beta": 109.34}, "sites": [["Y", "2m", 0.2365, 0, 0.7349], ["Y", "2n", 0.2471, 0.5, 0.2608], ["Sn", "1a", 0, 0, 0], ["P", "1f", 0, 0.5, 0.5], ["Se", "1e", 0.5, 0.5, 0], ["Se", "1g", 0.5, 0, 0.5]]}}, "notes_on_the_results": {"notes": ["Through its 2 P and 3 Se, Y1 shares edges with 8 Y, and corners with 9 Y (Y–P/Se–Y 90 to 180°). Through its 1 P and 3 Se, Y2 shares edges with 5 Y, and corners with 10 Y (Y–P/Se–Y 90 to 180°). That count leaves out Sn.", "The formation energy is relative to hcp Y (ferromagnetic in r²SCAN+rVV10, unlike the real metal; the moments lower that metal by about 40 meV per Y atom), grey Sn, black P (measured enthalpies usually start from red P or else from white P, which lies higher) and trigonal Se.", "No lower state came from starting with parallel spins."], "on_the_method": {"known_error": "On compounds with a large volume per atom in our tests, it missed measured formation enthalpies by 0.06 eV per atom and volumes by 1.7% on average. Its competing phases and elements may have used any of our builds. Put on one zero, their energies agreed within 0.13 meV per atom in nine of ten, but about one magnetic run in fifty ended in another state."}}, "run_times": {"relaxation_and_ground_state": ["The learned potential PET-MAD, first guess at the structure, which DFT may not use (8 atoms): 9 s on 4 vCPUs (AMD EPYC).", "r²SCAN+rVV10 single point, 2 runs (8 atoms): 11 s (144 k-points, light settings) and 13 s (48 k-points, spin-polarised) on 4 vCPUs (AMD EPYC).", "r²SCAN+rVV10 single point, 3 runs (8 atoms): from 7 s (144 k-points, spin-polarised, light settings) to 9 s (420 k-points) on 16 vCPUs (AMD EPYC), summing to 25 s.", "r²SCAN+rVV10 relaxation (8 atoms, 200 k-points, 5 steps): 10 s on 16 vCPUs (AMD EPYC).", "r²SCAN+rVV10 single point with band energies (8 atoms, 240 k-points, bands at 324 k-points): 15 s on 16 vCPUs (AMD EPYC).", "r²SCAN+rVV10 single point with density of states (8 atoms, 96 k-points, 768-point k-mesh for the density of states): 10 s on 16 vCPUs (AMD EPYC).", "r²SCAN+rVV10+SOC single point with density of states (8 atoms, 96 k-points, 768-point k-mesh for the density of states): 33 s on 16 vCPUs (AMD EPYC).", "Together these used 27 vCPU-minutes."]}}